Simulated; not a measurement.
{"material": "amorphous As₃₁Ge₂₄Se₃₇Te₈", "family": "infrared chalcogenide glasses", "design": {"base": "Se", "second": "As", "second_percent": 31, "third": "Ge", "third_percent": 24, "fourth": "Te", "fourth_percent": 8}, "nominal_atomic_percent": {"As": 31.0, "Ge": 24.0, "Se": 37.0, "Te": 8.0}, "method": "One cell of this glass, which learned potentials quenched from the melt and DFT then relaxed. One cell's values scatter about the glass's. The melts were cooled under a load, which was chosen to bring six trial glasses near their measured densities. So fast a quench leaves more disorder than a real glass has, and the composition may really crystallise or unmix. VASP then calculated the cells in r²SCAN+rVV10 at one k-point, without spin. A cell counts as relaxed if no force is over 0.15 eV/Å. A learned potential proposes how the ions follow a strain or a field, and directions in which it slides are pinned. That can leave one cell's modulus a fifth too high. The moduli are Voigt's averages, an upper bound. Neighbours are counted within 0.4 Å of the sum of their covalent radii but not across four-membered rings, and their means are over the atoms. The mean bond length averages each kind of bond's median. The formation energy is from the elements' crystals and molecules, whose runs had their own cutoff and k-meshes, with no correction. The electrons' responses are plain r²SCAN's. The spectrum is of independent electrons on a finer mesh, with the empty bands raised by HSE06's shift. Tauc's line is fitted where α is 100,000 to 400,000 per cm. The index is at 1550 nm, from that spectrum alone. The index leaves out the defects' absorption, below the Tauc gap or under 0.25 eV in r²SCAN. A nearly gapless cell's index can be a fifth from the others'.", "check_against_measurements": {"summary": "Against measurements on chalcogenide films and glasses, this method's mean error, and its root-mean-square error in a change, were: density 3% low and 4% (32 cases, and 1 with no value); Young's modulus 14% low and 20% (32 cases); index 7% high and 11% (18 cases); dielectric constant κ 4% high and 24% (8 cases, and 2 with no value); Tauc gap 22% low and 29% (27 cases). Over amorphous materials of all sorts, they were 1% high and 2% for 50 bond lengths, and 1% high and 13% for 53 coordination numbers. Between like materials the Tauc gap did no better than predicting no change. There were too few cases to judge dielectric constant κ. No formation energy or thermal conductivity was compared.", "properties": {"density": {"bar": "met", "least_change_taken_as_resolved": "10%"}, "Young's modulus": {"bar": "missed, with an error in a change of 20%, against a bar of 13% and 44% for predicting no change", "least_change_taken_as_resolved": "22%"}, "refractive index": {"bar": "missed, with an error in a change of 11%, against a bar of 3.5% and 22% for predicting no change", "least_change_taken_as_resolved": "13%"}, "mean bond length": {"bar": "missed, with an error in a change of 2.7% among films, against a bar of 2% and 22% for predicting no change", "least_change_taken_as_resolved": "4%"}, "mean coordination number": {"bar": "missed, with an error in a change of 13% (15% among films), against a bar of 10% and 69% for predicting no change", "least_change_taken_as_resolved": "17%"}}, "failed": {"Tauc gap, between like materials": "an error in a change of 29%, against a bar of 9% and 24% for predicting no change"}}, "atoms_in_the_cell": {"As": 32, "Ge": 25, "Se": 38, "Te": 8}, "density_g_per_cm3": 4.757, "youngs_modulus_gpa": 23.894, "mean_coordination": 2.796, "mean_bond_length_angstrom": 2.462, "formation_energy_ev_per_atom": -0.054, "static_dielectric_constant": 14.276, "refractive_index": 3.268, "tauc_gap_ev": 1.103, "bulk_modulus_gpa": 17.123, "shear_modulus_gpa": 9.426, "electronic_dielectric_constant": 9.788, "hse06_gap_between_levels_at_gamma_ev": 1.292, "failures": [], "structure_from_the_learned_potential": {"cubic_cell_side_angstrom": 14.287, "positions_angstrom": {"As": [[0.65, 10.806, 8.922], [8.478, 7.346, 10.14], [10.173, 9.067, 7.388], [5.163, 1.41, 0.143], [2.059, 10.66, 3.75], [0.009, 4.798, 3.434], [12.428, 9.713, 3.365], [4.008, 3.956, 3.031], [10.526, 10.352, 0.245], [9.326, 5.523, 1.25], [13.542, 0.776, 8.291], [3.966, 3.555, 0.501], [7.203, 4.324, 0.593], [6.73, 9.086, 10.759], [12.683, 12.783, 13.26], [1.315, 0.814, 13.29], [0.168, 13.752, 6.336], [11.489, 10.868, 12.28], [8.247, 10.823, 9.937], [10.291, 4.194, 3.154], [8.196, 11.217, 14.063], [6.445, 13.056, 2.521], [4.844, 0.613, 3.092], [1.616, 2.648, 0.633], [13.528, 7.828, 7.893], [10.107, 9.151, 9.854], [2.299, 3.93, 10.2], [4.14, 6.461, 2.83], [4.903, 1.387, 11.952], [11.333, 12.592, 1.048], [1.381, 1.313, 5.223], [12.031, 5.973, 3.152]], "Ge": [[10.186, 5.494, 6.574], [7.051, 2.845, 9.182], [0.706, 4.608, 13.792], [11.769, 0.033, 11.587], [3.274, 11.363, 11.407], [1.63, 0.637, 8.936], [10.792, 11.571, 5.28], [6.189, 13.551, 11.084], [13.889, 4.18, 7.395], [6.225, 6.514, 1.399], [3.948, 8.781, 5.6], [8.791, 14.241, 4.337], [11.146, 3.715, 12.386], [2.501, 1.637, 11.224], [7.583, 9.011, 13.062], [6.336, 2.466, 5.587], [3.28, 14.122, 0.153], [0.43, 7.733, 1.65], [2.55, 9.106, 9.026], [5.953, 3.512, 11.298], [11.591, 3.018, 1.47], [9.237, 11.833, 11.931], [9.292, 0.475, 8.885], [0.489, 10.766, 0.136], [13.735, 2.605, 4.31]], "Se": [[13.486, 9.14, 9.904], [11.094, 13.831, 4.736], [5.966, 3.979, 7.392], [7.672, 4.588, 12.526], [8.609, 1.793, 5.82], [9.311, 14.265, 11.535], [10.251, 2.079, 14.09], [1.596, 8.769, 5.211], [9.358, 11.352, 7.115], [2.049, 6.358, 0.308], [6.35, 3.727, 3.571], [12.945, 10.62, 5.557], [12.983, 1.351, 2.378], [6.684, 0.477, 8.84], [7.354, 12.377, 4.666], [5.13, 6.815, 5.003], [4.804, 0.664, 5.506], [12.172, 2.991, 6.067], [4.42, 10.689, 4.226], [0.742, 5.476, 5.552], [12.646, 4.832, 0.114], [13.335, 11.758, 2.183], [12.806, 2.132, 11.356], [5.602, 8.122, 14.06], [13.502, 8.756, 14.032], [4.551, 12.393, 9.7], [2.762, 13.78, 2.481], [1.026, 12.07, 10.958], [10.086, 10.302, 3.406], [2.255, 9.527, 1.607], [8.188, 7.145, 2.616], [3.184, 9.002, 11.321], [11.532, 7.061, 5.163], [8.222, 0.362, 2.077], [4.61, 9.332, 7.811], [9.401, 2.961, 9.359], [2.267, 13.143, 7.43], [1.872, 2.543, 7.261]], "Te": [[11.739, 6.09, 8.824], [4.222, 5.388, 11.204], [9.649, 7.503, 12.818], [12.319, 13.01, 9.349], [0.253, 5.081, 11.29], [4.41, 11.893, 13.679], [1.676, 6.776, 8.346], [8.129, 7.48, 7.19]]}}, "structure_relaxed_by_dft": {"cubic_cell_side_angstrom": 14.219, "positions_angstrom": {"As": [[0.674, 10.737, 8.923], [8.521, 7.274, 10.192], [10.03, 8.996, 7.259], [5.151, 1.415, 0.142], [2.248, 10.665, 3.783], [14.18, 4.732, 3.295], [12.422, 9.708, 3.331], [3.911, 3.873, 3.003], [10.538, 10.318, 0.257], [9.265, 5.608, 1.369], [13.501, 0.864, 8.237], [3.944, 3.558, 0.473], [7.199, 4.398, 0.608], [6.704, 8.967, 10.724], [12.633, 12.75, 13.155], [1.332, 0.813, 13.142], [0.184, 13.735, 6.28], [11.496, 10.773, 12.2], [8.139, 10.768, 9.888], [10.215, 4.103, 3.145], [8.197, 11.172, 14.034], [6.342, 12.91, 2.53], [4.772, 0.589, 3.089], [1.598, 2.627, 0.594], [13.399, 7.824, 7.888], [10.05, 9.134, 9.727], [2.395, 3.982, 10.095], [3.989, 6.375, 2.86], [4.943, 1.375, 11.904], [11.287, 12.604, 1.033], [1.407, 1.335, 5.099], [11.906, 5.918, 3.097]], "Ge": [[10.11, 5.475, 6.546], [7.092, 2.771, 9.19], [0.68, 4.593, 13.664], [11.704, 0.094, 11.529], [3.228, 11.264, 11.406], [1.693, 0.74, 8.841], [10.717, 11.533, 5.256], [6.194, 13.442, 11.026], [13.845, 4.171, 7.282], [6.127, 6.504, 1.499], [3.964, 8.608, 5.657], [8.724, 14.152, 4.342], [11.053, 3.755, 12.207], [2.579, 1.685, 11.132], [7.528, 8.976, 13.053], [6.272, 2.45, 5.59], [3.258, 14.059, 0.141], [0.327, 7.672, 1.646], [2.6, 9.06, 9.033], [6.052, 3.517, 11.311], [11.503, 3.021, 1.367], [9.22, 11.725, 11.872], [9.288, 0.318, 8.803], [0.526, 10.825, 0.148], [13.633, 2.555, 4.21]], "Se": [[13.489, 9.054, 9.945], [11.036, 13.811, 4.769], [5.937, 3.929, 7.434], [7.68, 4.851, 12.513], [8.542, 1.794, 5.814], [9.239, 14.167, 11.458], [10.139, 2.115, 13.92], [1.625, 8.906, 5.379], [9.247, 11.31, 7.07], [2.016, 6.36, 0.266], [6.273, 3.635, 3.534], [12.857, 10.532, 5.562], [12.87, 1.315, 2.251], [6.626, 0.428, 8.79], [7.283, 12.273, 4.669], [4.972, 6.546, 5.074], [4.762, 0.612, 5.496], [12.125, 2.942, 6.011], [4.61, 10.264, 4.034], [0.703, 5.47, 5.388], [12.56, 4.883, 0.055], [13.299, 11.793, 2.22], [12.79, 2.176, 11.257], [5.533, 8.128, 14.097], [13.51, 8.784, 13.89], [4.476, 12.316, 9.691], [2.657, 13.741, 2.466], [0.98, 11.975, 10.985], [10.066, 10.275, 3.339], [2.153, 9.486, 1.652], [8.041, 7.149, 2.782], [3.167, 8.898, 11.348], [11.471, 7.022, 5.122], [8.111, 0.31, 2.082], [4.685, 9.225, 7.827], [9.457, 2.833, 9.297], [2.237, 13.07, 7.462], [1.932, 2.619, 7.1]], "Te": [[11.639, 6.098, 8.835], [4.264, 5.361, 11.252], [9.674, 7.533, 12.784], [12.254, 13.022, 9.256], [0.3, 5.102, 11.131], [4.301, 11.76, 13.707], [1.684, 6.785, 8.179], [8.041, 7.337, 7.094]]}}, "run_times": ["melt and quench on a learned NEP in LAMMPS, and an anneal on PET-MAD-S 1.6, 6 runs (97 to 103 atoms): 934 to 1,550 s each on 4 vCPUs (AMD EPYC).", "r²SCAN+rVV10 relaxation in VASP, 6 runs (97 to 103 atoms): 401 to 1,738 s each on 16 vCPUs (AMD EPYC, Intel Xeon).", "r²SCAN response to a field in VASP, with no result: 6,370 s on 16 vCPUs (AMD EPYC).", "r²SCAN+rVV10 elastic constants in VASP, 6 runs (97 to 103 atoms): 598 to 1,075 s each on 16 vCPUs (AMD EPYC, Intel Xeon).", "HSE06 levels in VASP, 4 runs (97 to 103 atoms): 198 to 289 s each on 16 vCPUs (AMD EPYC, Intel Xeon).", "r²SCAN optical spectrum in VASP, 4 runs (97 to 103 atoms): 414 to 701 s each on 16 vCPUs (AMD EPYC, Intel Xeon).", "r²SCAN response to a field in VASP, 3 runs (97 to 103 atoms): 1,223 to 2,360 s each on 16 vCPUs (AMD EPYC, Intel Xeon).", "r²SCAN+rVV10 force constants in VASP, 3 runs (97 to 103 atoms): 558 to 725 s each on 16 vCPUs (AMD EPYC)."]}